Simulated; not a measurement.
{"material": "amorphous Al₂Ba₂O₅ on monolayer MoS₂", "family": "amorphous insulators on monolayer channels", "design": {"channel": "MoS2", "host": "Al", "guest": "Ba", "share": 0.5, "nitrogen": 0}, "what": "one periodic stack of amorphous Al₂Ba₂O₅ and monolayer MoS₂, with two interfaces", "formula": "Al26Ba26Mo12H8O69S24", "method": "A stack is periodic, with one perfect trigonal prismatic sheet of 12 formula units between the two faces of a film of the insulator. The film was melted and quenched alone by the learned potential PET-MAD, with every mass set to 25 u, and four hydrogens on each face, which extra anions balance (two H₂O in an oxide). Restraints kept it within 21 Å, the anions apart, and each hydrogen on an anion near its face. That potential, with D3's dispersion, laid the sheet on the film and set the stack's height. Then r²SCAN+rVV10 relaxed its atoms for up to about eight steps at Γ, and r²SCAN at one other k-point lined up the sheet and the film's middle by the potentials at their atoms. The insulator's edges are medians over 6 cells of the glass alone, which PET-MAD quenched and r²SCAN relaxed. They are from PBE0 with 1/ε∞ of exact exchange, in one snapshot of PET-MAD's zero-point and 300 K vibrations. The sheet is cut from the 2H crystal, as r²SCAN+rVV10 relaxes that. Its edges are the free sheet's in HSE06, each moved as spin–orbit coupling moves r²SCAN's. The code is our DFT code, but for the crystal, the spin–orbit shifts and the glass's ε∞, which are VASP's.", "check_against_measurements": {"summary": "This method failed its check, against 20 barriers for holes by photoemission on MoS₂ and WS₂ of one or more layers. A change of insulator was 1.31 eV off (root mean square), where 0.5 was allowed and predicting no change gives 1.28. The values were 1.0 eV off, and the worst, one each of TiO₂ and ZnO, 2.5 eV. Three changes of channel on silica were 0.95 eV off, against 0.57. Six conduction edges by internal photoemission were from 0.4 eV too low to 1.4 eV too high. These figures are from before hydrogen was tethered to the anions in the melt. The channel's gap, which the barrier for electrons subtracts, is unchecked, as are the density, the permittivity and the bonds.", "properties": {}}, "caveats": ["The barriers rest on the dipoles of the film's faces, which the potential and the assumed amount of hydrogen set, and the standard errors leave that out. The potential feels no long-range field, and nothing keeps a film unpolarised. So a stack's barriers are for the film's middle, between faces whose own can differ by 2 eV. An insulator that is grown on a sheet may meet it quite differently, and its screening of the sheet's gap isn't included.", "A stack has a gap if r²SCAN gives it over 0.3 eV at its one k-point. The others are averaged in, and the mean is unsound if they are the majority.", "By our own rule, a cell is partly crystallised if its cations' strongest Bragg peak is over half a perfect crystal's. Glassy ones have 0.15 to 0.4 of it, and some lie between.", "The hybrid's gaps of these glasses can miss those of real films by about 2 eV either way. Silica's is 9.9 eV against a measured 8.9 (Afanas'ev and Stesmans, 2000).", "The quick quench leaves defects in some films, such as molecules of water, or silicon with under four anions."], "against_photoemission": "This very pair wasn't compared. In the check's Al₂O₃ on monolayer MoS₂, the insulator's conduction edge over the channel's valence edge is 0.31 eV above one group's measured value, and the barrier for holes is 0.61 eV below one group's measured value. In the check's Al₂O₃ on multilayer MoS₂, the barrier for holes is within 0.1 eV of the median of 2 series of measurements (whose values span 0.0 eV). In the check's Al₀.₅₇Hf₀.₄₃O₁.₇₂ on multilayer MoS₂, the barrier for holes is 0.18 eV below one group's measured value. In the check's Al₀.₇₁Hf₀.₂₉O₁.₆₅ on multilayer MoS₂, the barrier for holes is 0.25 eV below one group's measured value. This design may miss by another amount.", "this_stack": {"electron_barrier_ev": null, "hole_barrier_ev": null, "r2scan_gap_at_one_k_point_ev": 0.294}, "mean_of_all_stacks": {"electron_barrier_ev": null, "hole_barrier_ev": null, "percent_with_a_gap": 31.25}, "partly_crystallised": false, "strongest_bragg_peak_of_the_cations": 0.175, "closest_pair_across_without_hydrogen": {"atoms": "S–O", "angstrom": 2.7}, "hydrogens_on_no_anion": 0, "oxygens_with_two_or_more_hydrogens": 0, "quench_ps": 15.0, "structure_from_learned_potential": {"lattice_angstrom": [[11.0, 0.0, 0.0], [-5.5, 9.526, 0.0], [0.0, 0.0, 28.483]], "sites_fractional": [["Mo", 0.1572, 0.6756, 0.0452], ["S", 0.8235, 0.3413, 0.991], ["S", 0.8237, 0.3415, 0.0999], ["Mo", 0.3235, 0.0078, 0.0444], ["S", 0.9909, 0.6778, 0.9915], ["S", 0.9913, 0.6762, 0.1004], ["Mo", 0.1582, 0.1751, 0.0448], ["S", 0.8239, 0.8415, 0.9906], ["S", 0.8222, 0.8411, 0.0992], ["Mo", 0.325, 0.5081, 0.0453], ["S", 0.9902, 0.1751, 0.9905], ["S", 0.9905, 0.1748, 0.0988], ["Mo", 0.492, 0.8424, 0.0447], ["S", 0.1581, 0.5084, 0.9912], ["S", 0.158, 0.5088, 0.0998], ["Mo", 0.4898, 0.3414, 0.0446], ["S", 0.1562, 0.0076, 0.9904], ["S", 0.1588, 0.0093, 0.0994], ["Mo", 0.6562, 0.6747, 0.045], ["S", 0.324, 0.3417, 0.9902], ["S", 0.3241, 0.3408, 0.0995], ["Mo", 0.8224, 0.008, 0.0447], ["S", 0.4909, 0.6749, 0.9905], ["S", 0.491, 0.6758, 0.0997], ["Mo", 0.6574, 0.1739, 0.0452], ["S", 0.3239, 0.841, 0.9902], ["S", 0.3254, 0.8427, 0.0984], ["Mo", 0.8248, 0.5091, 0.0454], ["S", 0.4916, 0.1751, 0.9902], ["S", 0.4894, 0.1739, 0.0986], ["Mo", 0.9911, 0.8423, 0.0456], ["S", 0.6581, 0.5087, 0.9904], ["S", 0.6567, 0.5085, 0.0992], ["Mo", 0.9905, 0.3418, 0.0453], ["S", 0.6576, 0.0092, 0.99], ["S", 0.6574, 0.0087, 0.0997], ["O", 0.4256, 0.7398, 0.3215], ["O", 0.1193, 0.2885, 0.8329], ["O", 0.297, 0.9828, 0.6426], ["Al", 0.3145, 0.0161, 0.7053], ["Ba", 0.6707, 0.6903, 0.8422], ["Al", 0.2868, 0.0938, 0.4388], ["Al", 0.0136, 0.544, 0.3794], ["O", 0.2304, 0.5453, 0.5099], ["Ba", 0.3442, 0.5734, 0.3952], ["Al", 0.9662, 0.2898, 0.8157], ["O", 0.7273, 0.3398, 0.5967], ["O", 0.685, 0.9506, 0.479], ["Ba", 0.4892, 0.6993, 0.5463], ["Ba", 0.2922, 0.2651, 0.2775], ["O", 0.3876, 0.517, 0.6376], ["Ba", 0.9534, 0.4379, 0.5463], ["O", 0.1892, 0.026, 0.5559], ["O", 0.9414, 0.6177, 0.606], ["O", 0.147, 0.7604, 0.5143], ["Ba", 0.5063, 0.024, 0.3417], ["Al", 0.7427, 0.0468, 0.5332], ["O", 0.1502, 0.9898, 0.248], ["Ba", 0.3784, 0.8206, 0.8156], ["Ba", 0.5592, 0.0994, 0.6216], ["O", 0.1343, 0.9106, 0.7205], ["O", 0.3795, 0.0455, 0.4797], ["O", 0.7539, 0.9597, 0.243], ["Al", 0.1244, 0.5202, 0.7704], ["O", 0.7823, 0.5145, 0.8338], ["O", 0.9394, 0.6488, 0.3673], ["Al", 0.7832, 0.4893, 0.6326], ["Ba", 0.0661, 0.9104, 0.3396], ["O", 0.7275, 0.9941, 0.3499], ["Al", 0.2934, 0.9642, 0.2517], ["O", 0.7351, 0.7292, 0.5043], ["O", 0.6073, 0.3543, 0.3916], ["Ba", 0.9792, 0.0173, 0.2002], ["O", 0.9808, 0.3539, 0.7522], ["Ba", 0.2068, 0.2976, 0.5239], ["Ba", 0.8939, 0.1514, 0.4224], ["Al", 0.8486, 0.9877, 0.7642], ["Ba", 0.8796, 0.102, 0.6433], ["O", 0.8534, 0.1084, 0.8048], ["O", 0.2226, 0.6085, 0.2462], ["Al", 0.8862, 0.4571, 0.8586], ["Al", 0.2268, 0.6838, 0.4799], ["Ba", 0.2279, 0.3342, 0.699], ["O", 0.4049, 0.4071, 0.3518], ["O", 0.457, 0.462, 0.5473], ["O", 0.8833, 0.8731, 0.7953], ["O", 0.0419, 0.4909, 0.8261], ["O", 0.1322, 0.5509, 0.3361], ["Al", 0.8896, 0.3521, 0.6992], ["O", 0.7059, 0.9412, 0.5832], ["Al", 0.0315, 0.9681, 0.6918], ["Ba", 0.5949, 0.3213, 0.2049], ["O", 0.3476, 0.2758, 0.4477], ["Al", 0.7036, 0.0894, 0.8358], ["O", 0.8536, 0.8976, 0.4156], ["O", 0.9571, 0.5332, 0.9129], ["O", 0.4426, 0.129, 0.2643], ["O", 0.5985, 0.721, 0.4114], ["O", 0.1246, 0.9685, 0.4601], ["Al", 0.819, 0.9826, 0.2991], ["Al", 0.4299, 0.3033, 0.3905], ["Ba", 0.6947, 0.5295, 0.3197], ["O", 0.1192, 0.6085, 0.4302], ["Ba", 0.5653, 0.3148, 0.5199], ["O", 0.8205, 0.2706, 0.8546], ["Al", 0.4746, 0.4426, 0.6081], ["O", 0.9991, 0.0808, 0.7277], ["O", 0.1215, 0.2855, 0.2128], ["O", 0.2819, 0.5145, 0.7751], ["Al", 0.7195, 0.8383, 0.3712], ["Ba", 0.9233, 0.6793, 0.7613], ["O", 0.109, 0.0855, 0.6426], ["Ba", 0.5928, 0.3477, 0.7676], ["Al", 0.6172, 0.049, 0.7358], ["O", 0.3968, 0.3561, 0.8306], ["O", 0.1786, 0.8647, 0.841], ["O", 0.9172, 0.1819, 0.5271], ["O", 0.2528, 0.8507, 0.3017], ["O", 0.7908, 0.4151, 0.4726], ["Al", 0.5273, 0.001, 0.4741], ["Al", 0.7142, 0.817, 0.4586], ["O", 0.8707, 0.8386, 0.6711], ["O", 0.0126, 0.3739, 0.6557], ["O", 0.5322, 0.4774, 0.2446], ["Ba", 0.8872, 0.8052, 0.5834], ["O", 0.7787, 0.8045, 0.3182], ["O", 0.3303, 0.869, 0.2091], ["O", 0.6322, 0.5884, 0.7622], ["Ba", 0.9901, 0.3475, 0.2765], ["Al", 0.2493, 0.0903, 0.6124], ["Ba", 0.6049, 0.6938, 0.6938], ["Ba", 0.1612, 0.6795, 0.6539], ["O", 0.6075, 0.9247, 0.8593], ["Al", 0.2573, 0.6937, 0.3024], ["Al", 0.727, 0.3194, 0.4205], ["O", 0.5953, 0.1005, 0.7921], ["O", 0.7314, 0.1861, 0.6975], ["O", 0.3276, 0.1138, 0.3789], ["Al", 0.2855, 0.4337, 0.828], ["O", 0.349, 0.1777, 0.7286], ["O", 0.1506, 0.6596, 0.7383], ["O", 0.5987, 0.0793, 0.5303], ["O", 0.4447, 0.9674, 0.7135], ["O", 0.4022, 0.8159, 0.4673], ["O", 0.825, 0.4465, 0.2525], ["O", 0.3967, 0.2571, 0.6101], ["O", 0.9942, 0.1134, 0.3047], ["O", 0.6882, 0.9364, 0.7346], ["Ba", 0.9164, 0.6906, 0.455], ["O", 0.6314, 0.1321, 0.4298], ["O", 0.8267, 0.471, 0.6922], ["Ba", 0.5269, 0.7087, 0.2419], ["Ba", 0.1565, 0.0688, 0.8061], ["O", 0.3674, 0.579, 0.8668], ["Al", 0.2106, 0.9392, 0.509], ["O", 0.6523, 0.5373, 0.6265], ["O", 0.8763, 0.3632, 0.3836], ["H", 0.8933, 0.5352, 0.239], ["H", 0.3423, 0.8944, 0.1766], ["H", 0.1597, 0.3507, 0.1871], ["H", 0.2364, 0.6778, 0.2223], ["H", 0.3467, 0.571, 0.8997], ["H", 0.0422, 0.5341, 0.919], ["H", 0.1239, 0.8075, 0.867], ["H", 0.4232, 0.3487, 0.8622]]}, "structure_after_r2scan": {"lattice_angstrom": [[11.0, 0.0, 0.0], [-5.5, 9.526, 0.0], [0.0, 0.0, 28.483]], "sites_fractional": [["Mo", 0.1564, 0.7567, 0.0349], ["S", 0.8218, 0.4219, 0.9809], ["S", 0.8227, 0.4233, 0.09], ["Mo", 0.3226, 0.0893, 0.0344], ["S", 0.9901, 0.7574, 0.98], ["S", 0.9899, 0.7569, 0.09], ["Mo", 0.156, 0.2568, 0.0348], ["S", 0.8227, 0.9236, 0.9795], ["S", 0.8218, 0.9235, 0.0891], ["Mo", 0.3238, 0.5904, 0.0354], ["S", 0.9896, 0.2575, 0.9797], ["S", 0.9891, 0.2559, 0.0896], ["Mo", 0.4911, 0.9245, 0.0345], ["S", 0.1574, 0.5897, 0.9807], ["S", 0.1568, 0.5903, 0.0901], ["Mo", 0.4895, 0.4236, 0.0348], ["S", 0.1557, 0.0897, 0.9798], ["S", 0.1567, 0.0902, 0.0894], ["Mo", 0.656, 0.7566, 0.0345], ["S", 0.3228, 0.4235, 0.9801], ["S", 0.3229, 0.4231, 0.0899], ["Mo", 0.8219, 0.0905, 0.0344], ["S", 0.4902, 0.7576, 0.9795], ["S", 0.4906, 0.7578, 0.0897], ["Mo", 0.6559, 0.2549, 0.0353], ["S", 0.3233, 0.9229, 0.9795], ["S", 0.3239, 0.9238, 0.0892], ["Mo", 0.8235, 0.5906, 0.0349], ["S", 0.4898, 0.2564, 0.9798], ["S", 0.4884, 0.2561, 0.0893], ["Mo", 0.9895, 0.9231, 0.0349], ["S", 0.6569, 0.59, 0.9798], ["S", 0.6561, 0.5902, 0.0896], ["Mo", 0.9898, 0.4234, 0.0351], ["S", 0.6559, 0.0896, 0.9788], ["S", 0.6564, 0.0893, 0.09], ["O", 0.4226, 0.7135, 0.323], ["O", 0.133, 0.2785, 0.8397], ["O", 0.2941, 0.9516, 0.6496], ["Al", 0.3083, 0.9871, 0.7121], ["Ba", 0.6753, 0.6452, 0.8392], ["Al", 0.2794, 0.0629, 0.4413], ["Al", 0.0099, 0.5167, 0.3818], ["O", 0.2236, 0.5143, 0.5127], ["Ba", 0.3442, 0.5488, 0.3975], ["Al", 0.979, 0.2781, 0.8226], ["O", 0.7243, 0.3057, 0.5983], ["O", 0.6817, 0.922, 0.4824], ["Ba", 0.4874, 0.6658, 0.5476], ["Ba", 0.2925, 0.2374, 0.2771], ["O", 0.3886, 0.4964, 0.6404], ["Ba", 0.9459, 0.4106, 0.5454], ["O", 0.2011, 0.0051, 0.5613], ["O", 0.9395, 0.583, 0.6109], ["O", 0.1447, 0.7335, 0.5169], ["Ba", 0.5008, 0.9959, 0.3443], ["Al", 0.732, 0.0125, 0.538], ["O", 0.1523, 0.9651, 0.243], ["Ba", 0.398, 0.821, 0.829], ["Ba", 0.5575, 0.0692, 0.6284], ["O", 0.1281, 0.8935, 0.7282], ["O", 0.3747, 0.0134, 0.4807], ["O", 0.7461, 0.9258, 0.2414], ["Al", 0.129, 0.5069, 0.7725], ["O", 0.7856, 0.4901, 0.8269], ["O", 0.9364, 0.6222, 0.3691], ["Al", 0.7784, 0.4524, 0.6354], ["Ba", 0.062, 0.8801, 0.3374], ["O", 0.7304, 0.9731, 0.3487], ["Al", 0.2925, 0.9355, 0.2494], ["O", 0.7329, 0.7015, 0.5055], ["O", 0.5963, 0.3115, 0.3888], ["Ba", 0.9812, 0.0051, 0.2004], ["O", 0.9813, 0.3339, 0.7597], ["Ba", 0.2039, 0.2651, 0.5265], ["Ba", 0.8878, 0.1263, 0.4297], ["Al", 0.8469, 0.9678, 0.7737], ["Ba", 0.8919, 0.089, 0.6404], ["O", 0.8611, 0.0915, 0.8165], ["O", 0.2244, 0.58, 0.2472], ["Al", 0.901, 0.4577, 0.857], ["Al", 0.2235, 0.6551, 0.4827], ["Ba", 0.235, 0.311, 0.7042], ["O", 0.3965, 0.375, 0.3527], ["O", 0.4496, 0.4247, 0.5516], ["O", 0.8869, 0.8502, 0.8006], ["O", 0.0617, 0.4877, 0.8302], ["O", 0.1291, 0.5259, 0.338], ["Al", 0.8899, 0.3184, 0.7054], ["O", 0.6966, 0.9066, 0.588], ["Al", 0.0265, 0.9495, 0.6977], ["Ba", 0.5947, 0.2886, 0.2056], ["O", 0.3448, 0.2465, 0.4488], ["Al", 0.7166, 0.0928, 0.8465], ["O", 0.8532, 0.8774, 0.4171], ["O", 0.9684, 0.575, 0.9057], ["O", 0.4424, 0.0989, 0.2635], ["O", 0.599, 0.6985, 0.4118], ["O", 0.1198, 0.9467, 0.4668], ["Al", 0.814, 0.9518, 0.2974], ["Al", 0.4208, 0.2692, 0.3909], ["Ba", 0.6918, 0.5005, 0.3223], ["O", 0.1152, 0.5804, 0.4328], ["Ba", 0.5581, 0.2779, 0.5238], ["O", 0.8413, 0.2733, 0.8624], ["Al", 0.4735, 0.4155, 0.6127], ["O", 0.9873, 0.0593, 0.7325], ["O", 0.1218, 0.27, 0.2139], ["O", 0.2855, 0.4986, 0.7769], ["Al", 0.7213, 0.8181, 0.3722], ["Ba", 0.9107, 0.6533, 0.7504], ["O", 0.111, 0.0622, 0.6481], ["Ba", 0.5898, 0.3161, 0.7656], ["Al", 0.6194, 0.0233, 0.7445], ["O", 0.4123, 0.3519, 0.8322], ["O", 0.2439, 0.9141, 0.8626], ["O", 0.9068, 0.1511, 0.5334], ["O", 0.2488, 0.8218, 0.2993], ["O", 0.7799, 0.3882, 0.4728], ["Al", 0.5219, 0.969, 0.4768], ["Al", 0.7127, 0.7911, 0.46], ["O", 0.8694, 0.8147, 0.676], ["O", 0.0173, 0.3489, 0.6625], ["O", 0.533, 0.444, 0.2442], ["Ba", 0.8788, 0.7677, 0.5888], ["O", 0.7747, 0.7771, 0.3189], ["O", 0.3265, 0.8404, 0.2053], ["O", 0.6259, 0.5591, 0.7582], ["Ba", 0.9856, 0.3164, 0.2819], ["Al", 0.2522, 0.0639, 0.6191], ["Ba", 0.6002, 0.683, 0.6948], ["Ba", 0.1673, 0.6347, 0.652], ["O", 0.6099, 0.952, 0.8815], ["Al", 0.2544, 0.6657, 0.3033], ["Al", 0.7193, 0.2891, 0.4212], ["O", 0.6116, 0.0923, 0.7994], ["O", 0.7393, 0.1449, 0.7029], ["O", 0.3136, 0.0783, 0.3805], ["Al", 0.2963, 0.4245, 0.8302], ["O", 0.3432, 0.1518, 0.7335], ["O", 0.1397, 0.6318, 0.7356], ["O", 0.5867, 0.0421, 0.5342], ["O", 0.4465, 0.9515, 0.7235], ["O", 0.3994, 0.7835, 0.4691], ["O", 0.8203, 0.4124, 0.255], ["O", 0.3995, 0.2315, 0.6193], ["O", 0.9916, 0.0782, 0.2982], ["O", 0.6726, 0.8983, 0.7528], ["Ba", 0.917, 0.6682, 0.4575], ["O", 0.6293, 0.1023, 0.4328], ["O", 0.8097, 0.4217, 0.695], ["Ba", 0.5245, 0.6783, 0.2448], ["Ba", 0.156, 0.0493, 0.8109], ["O", 0.383, 0.5751, 0.8674], ["Al", 0.2102, 0.9137, 0.5134], ["O", 0.6541, 0.5112, 0.629], ["O", 0.8729, 0.3353, 0.3856], ["H", 0.8912, 0.5028, 0.2434], ["H", 0.3291, 0.8658, 0.1729], ["H", 0.1646, 0.3533, 0.1948], ["H", 0.2358, 0.6479, 0.2231], ["H", 0.3754, 0.563, 0.9009], ["H", 0.069, 0.6169, 0.9032], ["H", 0.1679, 0.8493, 0.8823], ["H", 0.4111, 0.309, 0.862]]}, "definitions": "The barrier for holes is the channel's valence edge less the insulator's, and that for electrons is the insulator's conduction edge less the channel's. By our own rule, the glass's valence edge passes over one filled level for every 20 anions, which in oxides usually puts it 0.2 to 0.7 eV under the highest, and with nitrogen can put it further. Its conduction edge passes over up to as many empty levels that are spread over fewer than ten atoms.", "notes_on_the_results": {"why_null": "Most of this design's stacks have no gap, so charge can cross their interfaces and pin the line-up. The mean barriers are left null, as are those of each stack with no gap."}, "run_times": ["r²SCAN and HSE06 on the channel in our DFT code, 2 runs (3 to 12 atoms): 8 to 30 s each on 16 vCPUs (AMD EPYC, Intel Xeon).", "melt, quench and vibrations of the glass with PET-MAD, 6 runs (108 atoms): 2,791 to 3,076 s each on 4 vCPUs (AMD EPYC).", "r²SCAN relaxation of the glass in our DFT code, 6 runs (108 atoms): 156 to 1,293 s each on 16 vCPUs (AMD EPYC, Intel Xeon).", "levels of the glass in our DFT code, once with HSE06 and twice with dielectric-dependent PBE0, 6 runs (108 atoms): 213 to 535 s each on 16 vCPUs (AMD EPYC, Intel Xeon).", "melt and quench of the film with PET-MAD, 16 runs (129 atoms): 1,445 to 2,740 s each on 4 vCPUs (AMD EPYC, Intel Xeon).", "relaxation of the sheet on the film with PET-MAD and D3, 16 runs (165 atoms): 342 to 574 s each on 4 vCPUs (AMD EPYC).", "r²SCAN+rVV10 relaxation of the stack in our DFT code, 16 runs (165 atoms): 87 to 425 s each on 16 vCPUs (AMD EPYC, Intel Xeon)."]}